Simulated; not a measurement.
{"material": "amorphous In₆₂Ga₃₈ oxide", "family": "amorphous oxide semiconductors", "design": {"base": "In", "second": "Ga", "second_percent": 38, "third": null, "third_percent": 0, "fourth": null, "fourth_percent": 0}, "nominal_atomic_percent": {"Ga": 15.2, "In": 24.8, "O": 60.0}, "method": "One cell of this glass, which learned potentials quenched from the melt and DFT then relaxed. One cell's values scatter about the glass's. Springs kept the hot anions from pairing. So fast a quench leaves more disorder than a real glass has, and the composition may really crystallise or unmix. VASP then calculated the cells in r²SCAN+rVV10 at one k-point, without spin. A cell counts as relaxed if no force is over 0.15 eV/Å. A learned potential proposes how the ions follow a strain or a field, and directions in which it slides are pinned. That can leave one cell's modulus a fifth too high. The moduli are Voigt's averages, an upper bound. Neighbours are counted within 1.32 times the cation's usual distance to its three nearest anions, and their means are over the cations. The mean bond length averages each kind of bond's median. The formation energy is from the elements' crystals and molecules, whose runs had their own cutoff and k-meshes, with no correction. The electrons' responses are plain r²SCAN's. ε∞ is from our DFT code, by perturbation theory on a 3×3×3 mesh, with the cells as VASP had relaxed them. The ions' part of κ is VASP's, with Born charges from a finite field at one k-point. The spectrum is VASP's, of independent electrons on a 3×3×3 mesh, with the empty bands raised by HSE06's shift. Tauc's line is fitted where α is 30,000 to 200,000 per cm, and no gap is given where it ends well below the cells' lowest transitions. The index is at 633 nm, from our DFT code's ε∞, with that spectrum's dispersion.", "check_against_measurements": {"summary": "Against measurements on dense films and bulk glasses of oxides and oxynitrides, this method's mean error, and its root-mean-square error in a change, were: density 1% low and 5% (45 cases); Young's modulus 18% low and 21% (29 cases); index 1% high and 3% (34 cases); dielectric constant κ 3% low and 37% (76 cases); Tauc gap 13% low and 23% (31 cases, and 1 with no value). Over amorphous materials of all sorts, they were 1% high and 2% for 50 bond lengths, and 1% high and 13% for 53 coordination numbers. No formation energy or thermal conductivity was compared. Those cases had ε∞ from VASP's finite field at one k-point, so the index and κ with our DFT code's ε∞ haven't been compared with measurements.", "properties": {"density": {"bar": "met", "least_change_taken_as_resolved": "12%"}, "Young's modulus": {"bar": "missed, with an error in a change of 21% (23% among films), against a bar of 11% and 64% for predicting no change", "least_change_taken_as_resolved": "26%"}, "refractive index": {"bar": "missed, with an error in a change of 4.1% among films, against a bar of 3.5% and 19% for predicting no change", "least_change_taken_as_resolved": "7%"}, "dielectric constant κ": {"bar": "missed, with an error in a change of 37% (45% among films), against a bar of 15% and 90% for predicting no change", "least_change_taken_as_resolved": "57%"}, "mean bond length": {"bar": "missed, with an error in a change of 2.7% among films, against a bar of 2% and 22% for predicting no change", "least_change_taken_as_resolved": "4%"}, "mean coordination number": {"bar": "missed, with an error in a change of 13% (15% among films), against a bar of 10% and 69% for predicting no change", "least_change_taken_as_resolved": "17%"}}}, "atoms_in_the_cell": {"Ga": 15, "In": 25, "O": 60}, "density_g_per_cm3": 6.485, "youngs_modulus_gpa": 123.611, "mean_coordination": 5.3, "mean_bond_length_angstrom": 2.074, "formation_energy_ev_per_atom": -1.865, "static_dielectric_constant": 16.542, "refractive_index": 2.135, "bulk_modulus_gpa": 114.91, "shear_modulus_gpa": 46.797, "electronic_dielectric_constant": 4.307, "hse06_gap_between_levels_at_gamma_ev": 2.406, "failures": [], "structure_from_the_learned_potential": {"cubic_cell_side_angstrom": 10.812, "positions_angstrom": {"Ga": [[6.321, 0.072, 6.056], [1.446, 6.024, 10.154], [9.433, 1.421, 4.327], [10.689, 6.653, 5.333], [5.115, 7.254, 2.822], [5.961, 7.957, 5.575], [7.005, 8.723, 8.409], [7.426, 2.693, 6.564], [1.578, 1.941, 3.335], [4.532, 3.942, 2.84], [3.705, 1.504, 0.782], [6.793, 6.937, 10.803], [10.434, 4.301, 3.268], [7.849, 4.073, 10.091], [5.809, 2.088, 9.089]], "In": [[10.731, 3.31, 6.548], [1.247, 0.47, 6.626], [9.154, 0.297, 1.345], [2.083, 6.441, 2.543], [0.755, 8.425, 8.463], [0.728, 9.57, 3.188], [6.548, 1.436, 3.22], [5.82, 5.539, 7.525], [3.954, 10.38, 8.463], [8.073, 8.364, 3.185], [9.026, 0.854, 8.912], [3.868, 7.857, 10.177], [4.597, 4.827, 10.652], [0.446, 3.189, 0.184], [7.623, 4.953, 4.251], [9.085, 6.294, 7.861], [3.789, 10.343, 3.253], [2.452, 5.846, 6.828], [3.199, 8.666, 5.737], [9.579, 6.26, 0.799], [3.713, 2.34, 5.607], [9.09, 9.4, 6.045], [6.228, 10.148, 0.472], [1.038, 10.759, 10.618], [2.675, 2.848, 8.573]], "O": [[6.973, 7.398, 7.048], [7.934, 7.543, 9.465], [6.623, 6.89, 3.915], [5.273, 6.45, 9.424], [10.15, 7.911, 6.972], [10.722, 9.676, 1.218], [9.97, 8.412, 4.162], [8.949, 5.99, 5.579], [3.328, 1.213, 7.345], [3.111, 6.239, 0.42], [3.304, 2.936, 3.689], [0.721, 5.868, 1.112], [8.092, 7.521, 1.289], [4.77, 3.612, 8.976], [0.806, 2.11, 7.943], [1.719, 4.272, 9.76], [4.692, 8.578, 4.083], [8.981, 5.183, 2.654], [4.244, 3.266, 1.127], [5.042, 0.79, 4.68], [8.963, 2.475, 7.503], [8.503, 1.777, 2.671], [7.611, 1.346, 5.192], [5.074, 0.515, 1.822], [2.723, 9.572, 10.082], [10.789, 10.336, 8.773], [5.069, 9.569, 6.68], [6.694, 5.099, 0.386], [2.223, 1.729, 10.44], [1.481, 2.147, 5.246], [3.301, 4.015, 6.834], [7.422, 10.138, 2.309], [2.234, 9.541, 7.39], [5.509, 9.186, 9.454], [0.018, 0.753, 3.229], [0.748, 3.245, 2.265], [2.363, 6.961, 8.699], [6.066, 1.608, 7.306], [9.544, 4.396, 10.639], [7.675, 4.881, 8.423], [8.036, 10.532, 10.412], [10.619, 6.853, 9.6], [10.115, 0.325, 5.784], [7.768, 10.206, 7.561], [0.322, 5.309, 6.915], [7.235, 9.337, 5.039], [2.423, 8.483, 2.562], [4.464, 6.808, 6.288], [5.43, 7.933, 1.088], [4.806, 0.873, 10.047], [10.23, 1.429, 10.687], [9.693, 3.269, 4.698], [2.483, 0.762, 2.105], [0.724, 5.61, 3.952], [1.673, 7.305, 5.587], [7.403, 2.327, 9.909], [4.07, 5.75, 2.938], [6.555, 4.208, 5.99], [6.233, 3.559, 3.316], [2.22, 10.255, 4.711]]}}, "structure_relaxed_by_dft": {"cubic_cell_side_angstrom": 10.768, "positions_angstrom": {"Ga": [[6.3, 0.056, 6.023], [1.457, 6.021, 10.136], [9.387, 1.432, 4.287], [10.631, 6.66, 5.293], [5.081, 7.226, 2.829], [5.942, 7.901, 5.579], [7.02, 8.679, 8.416], [7.392, 2.689, 6.516], [1.567, 1.925, 3.321], [4.515, 3.915, 2.824], [3.685, 1.483, 0.764], [6.741, 6.883, 0.001], [10.382, 4.304, 3.215], [7.814, 4.043, 10.065], [5.803, 2.075, 9.044]], "In": [[10.681, 3.325, 6.502], [1.23, 0.493, 6.624], [9.124, 0.275, 1.35], [2.067, 6.411, 2.559], [0.751, 8.397, 8.422], [0.739, 9.527, 3.173], [6.526, 1.417, 3.191], [5.736, 5.465, 7.503], [3.949, 10.342, 8.424], [8.046, 8.303, 3.197], [8.993, 0.859, 8.88], [3.853, 7.843, 10.154], [4.536, 4.806, 10.603], [0.449, 3.185, 0.16], [7.596, 4.914, 4.212], [9.005, 6.232, 7.784], [3.778, 10.303, 3.234], [2.425, 5.838, 6.792], [3.187, 8.654, 5.717], [9.542, 6.318, 0.72], [3.735, 2.336, 5.587], [9.064, 9.382, 6.04], [6.223, 10.073, 0.493], [1.032, 10.716, 10.582], [2.674, 2.849, 8.528]], "O": [[6.952, 7.341, 7.058], [7.946, 7.451, 9.448], [6.589, 6.845, 3.916], [5.246, 6.429, 9.404], [10.096, 7.876, 6.953], [10.679, 9.589, 1.206], [9.954, 8.351, 4.155], [8.898, 5.959, 5.545], [3.304, 1.213, 7.307], [3.097, 6.243, 0.465], [3.308, 2.86, 3.657], [0.698, 5.838, 1.136], [8.027, 7.521, 1.287], [4.783, 3.62, 8.913], [0.787, 2.146, 7.936], [1.791, 4.275, 9.755], [4.68, 8.554, 4.09], [8.941, 5.227, 2.613], [4.207, 3.247, 1.112], [5.023, 0.772, 4.657], [8.93, 2.463, 7.454], [8.467, 1.8, 2.616], [7.586, 1.329, 5.152], [5.055, 0.507, 1.802], [2.721, 9.554, 10.056], [10.753, 10.317, 8.704], [5.044, 9.517, 6.668], [6.639, 5.044, 0.412], [2.213, 1.721, 10.37], [1.448, 2.174, 5.23], [3.312, 4.019, 6.792], [7.393, 10.103, 2.345], [2.226, 9.51, 7.366], [5.501, 9.144, 9.426], [0.001, 0.735, 3.192], [0.751, 3.23, 2.238], [2.382, 6.947, 8.666], [6.024, 1.595, 7.257], [9.524, 4.415, 10.545], [7.6, 4.814, 8.379], [8.025, 10.428, 10.366], [10.604, 6.861, 9.58], [10.082, 0.337, 5.746], [7.738, 10.177, 7.546], [0.309, 5.316, 6.921], [7.217, 9.284, 5.035], [2.441, 8.447, 2.561], [4.438, 6.764, 6.27], [5.392, 7.918, 1.098], [4.788, 0.868, 9.992], [10.183, 1.421, 10.655], [9.61, 3.286, 4.658], [2.445, 0.728, 2.066], [0.74, 5.558, 3.973], [1.665, 7.302, 5.545], [7.399, 2.277, 9.886], [4.042, 5.713, 2.968], [6.487, 4.183, 5.938], [6.221, 3.53, 3.283], [2.206, 10.247, 4.691]]}}, "run_times": ["r²SCAN response to a field in our DFT code, 4 runs (100 atoms): 26 to 28 s each on one H100."]}